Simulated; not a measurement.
{"formula": "K6HBr5", "space_group": "C2/m", "property": "effective masses", "method": {"name": "r²SCAN+rVV10 without spin–orbit coupling or phonons, as the bare bands' conductivity masses, averaged over each edge's carriers at 300 K", "program": "The DFT code and BoltzTraP2 26.3.1", "known_error": "We have no test on bands as narrow as its holes', whose masses depend strongly on the functional, and whose real carriers often hop as small polarons, while in our tests the electrons' masses of 12 semiconductors were 8% off HSE06's."}, "notes": ["A carrier's mass is the harmonic mean over directions.", "The distance to the next band is the least at one k-point, among the states within 0.1 eV of the edge.", "A density-of-states mass gives the effective density of states at 300 K, and can lie under the conductivity mass where a band isn't parabolic.", "Coordinates of k are in the reciprocal axes of the conventional cell.", "The remaining notes are on the crystal's structure and ground state.", "The gap in r²SCAN+rVV10 is typically 20 to 30% too narrow, by our tests."], "structure": {"cell": {"a": 7.888, "b": 13.649, "c": 7.876, "beta": 109.56}, "sites": [["K", "4i", 0.2343, 0, 0.7591], ["K", "8j", 0.2373, 0.1577, 0.2393], ["H", "2a", 0, 0, 0], ["Br", "2d", 0, 0.5, 0.5], ["Br", "4g", 0, 0.334, 0], ["Br", "4h", 0, 0.1715, 0.5]], "relaxed_in": "r²SCAN+rVV10", "starting_structure": "a calculated one from the Alexandria database"}, "values": {"electron_mass_mₑ": 1.1, "electron_masses_by_direction_mₑ": {"at 5° from [101]": 0.97, "at 5° from [10−1]": 1.1, "along b": 1.2}, "electron_density_of_states_mass_mₑ": 1.0, "effective_density_of_conduction_states_at_300_K_per_cm3": 2.7e+19, "conduction_bottom_at": "Γ", "distance_to_the_next_conduction_band_eV": 0.9, "hole_mass_mₑ": 32, "hole_masses_by_direction_mₑ": {"along [101]": 23, "along b": 37, "along [10−1]": 42}, "hole_density_of_states_mass_mₑ": 21, "effective_density_of_valence_states_at_300_K_per_cm3": 2.4e+21, "valence_top_at": "near k = (0.52, 0, 0.15)", "distance_to_the_next_valence_band_eV": 1.3}, "ground_state": {"method": "r²SCAN+rVV10", "program": "dft", "energy_above_hull_meV_per_atom": 18, "magnetic_order": "none"}, "run_times": {"this_property": ["r²SCAN+rVV10 single point with band energies, 5 runs (12 atoms, 3×3×3 k-mesh): from 6 s (bands at 99 k-points) to 19 s (bands at 320 k-points) on 16 vCPUs, summing to 62 s.", "r²SCAN+rVV10 single point with band energies (12 atoms, 3×3×3 k-mesh, bands at 1 k-point): 6 s on 4 vCPUs (Intel Xeon).", "BoltzTraP2, band interpolation and Boltzmann transport (12 atoms, 2 bands, 312 irreducible k-points): 3 s on 4 vCPUs (AMD EPYC).", "Together these used 17 vCPU-minutes."]}}